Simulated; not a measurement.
{"series": "Ions by the loss of Me from MMe2(OCH2CF3), in the gas", "what_changes": "the central atom, M", "about": "These values are gathered from the members' own records, and the series may have further members that aren't given here. A pair of members is compared in the methods that have both. The methods disagree on it if two put it in opposite orders, each by more than any stated margin, and it's otherwise too close to tell if one is within that margin. Signs are counted likewise. A percentage is null where the mean size is within the margin. Agreement between methods doesn't show that they're right.", "quantities": [{"quantity": "the threshold at 0 K of dissociative attachment, with the electron on what is lost, in eV", "methods_and_checks": ["A threshold is the least energy that an electron has to bring for the parts at rest, with no barrier or resonance calculated, and a negative one means that the step gives out energy. Single points in PySCF, in a triple-zeta basis with diffuse functions (quadruple zeta for CCSD(T)), on ωB97X-D3(BJ) structures, with a shared spin–orbit shift and, unless the value is vertical, zero-point energy. A member may never have been made. Each ion has the lowest form that any start reached. Other isomers weren't searched for, and may lie lower. Thresholds of attachment aren't checked against measurements."], "members": [{"member": "e⁻ + BMe2(OCH2CF3) → BMe(OCH2CF3) + CH3⁻", "ωB97M-V": 4.46, "PBE0-D3(BJ)": 4.37, "r²SCAN-D4": 4.22, "B2GP-PLYP-D3(BJ)": 4.38, "CCSD(T)": 4.35}, {"member": "e⁻ + AlMe2(OCH2CF3) → AlMe(OCH2CF3) + CH3⁻", "ωB97M-V": 3.62, "PBE0-D3(BJ)": 3.48, "r²SCAN-D4": 3.41, "B2GP-PLYP-D3(BJ)": 3.53, "CCSD(T)": 3.51}, {"member": "e⁻ + GaMe2(OCH2CF3) → GaMe(OCH2CF3) + CH3⁻", "ωB97M-V": 3.19, "PBE0-D3(BJ)": 3.19, "r²SCAN-D4": 3.09, "B2GP-PLYP-D3(BJ)": 3.23}, {"member": "e⁻ + InMe2(OCH2CF3) → InMe(OCH2CF3) + CH3⁻", "ωB97M-V": 2.69, "PBE0-D3(BJ)": 2.65, "r²SCAN-D4": 2.53, "B2GP-PLYP-D3(BJ)": 2.66}], "agreement": {"margin": 0.05, "all methods": {"on_each_member's_sign": {"agree": 4, "disagree": 0}, "on_each_pair's_order": {"agree": 6, "disagree": 0}}, "PBE0-D3(BJ) against ωB97M-V": {"on_each_member's_sign": {"agree": 4, "disagree": 0}, "on_each_pair's_order": {"agree": 6, "disagree": 0}, "mean_difference": -0.0675, "mean_absolute_difference_as_percent_of_the_mean_size": 1.9, "mean_absolute_difference_in_changes_between_members_as_percent_of_their_mean_size": 8.2}, "r²SCAN-D4 against ωB97M-V": {"on_each_member's_sign": {"agree": 4, "disagree": 0}, "on_each_pair's_order": {"agree": 6, "disagree": 0}, "mean_difference": -0.178, "mean_absolute_difference_as_percent_of_the_mean_size": 5.1, "mean_absolute_difference_in_changes_between_members_as_percent_of_their_mean_size": 8.2}, "B2GP-PLYP-D3(BJ) against ωB97M-V": {"on_each_member's_sign": {"agree": 4, "disagree": 0}, "on_each_pair's_order": {"agree": 6, "disagree": 0}, "mean_difference": -0.04, "mean_absolute_difference_as_percent_of_the_mean_size": 1.7, "mean_absolute_difference_in_changes_between_members_as_percent_of_their_mean_size": 7.7}, "CCSD(T) against ωB97M-V": {"on_each_member's_sign": {"agree": 2, "disagree": 0}, "on_each_pair's_order": {"agree": 1, "disagree": 0}, "mean_difference": -0.11, "mean_absolute_difference_as_percent_of_the_mean_size": 2.7, "mean_absolute_difference_in_changes_between_members_as_percent_of_their_mean_size": 0.0}}}, {"quantity": "the threshold at 0 K of dissociative ionisation, in eV", "methods_and_checks": ["A threshold is the least energy that an electron has to bring for the parts at rest, with no barrier or resonance calculated, and a negative one means that the step gives out energy. Single points in PySCF, in a triple-zeta basis with diffuse functions (quadruple zeta for CCSD(T)), on ωB97X-D3(BJ) structures, with a shared spin–orbit shift and, unless the value is vertical, zero-point energy. A member may never have been made. Each ion has the lowest form that any start reached. Other isomers weren't searched for, and may lie lower. The check that follows covers only the members that are marked as within it. On 16 measured thresholds of dissociative ionisation (of halomethanes, three hydrides and three carbonyls), ωB97M-V is off by a mean of 0.25 eV (2.1%), which passes the limit of 3% that was set beforehand, as do its trends."], "members": [{"member": "e⁻ + BMe2(OCH2CF3) → BMe(OCH2CF3)⁺ + CH3 + 2 e⁻", "ωB97M-V": 10.48, "PBE0-D3(BJ)": 10.49, "r²SCAN-D4": 10.33, "B2GP-PLYP-D3(BJ)": 10.4, "CCSD(T)": 10.56}, {"member": "e⁻ + AlMe2(OCH2CF3) → AlMe(OCH2CF3)⁺ (rearranged) + CH3 + 2 e⁻", "note": "AlMe(OCH2CF3)⁺ has 1 new Al–F contact at a bonding distance (1.85 Å). So this value isn't comparable with an intact ion's.", "ωB97M-V": 9.59, "PBE0-D3(BJ)": 9.58, "r²SCAN-D4": 9.38, "B2GP-PLYP-D3(BJ)": 9.54, "CCSD(T)": 9.65}, {"member": "e⁻ + GaMe2(OCH2CF3) → GaMe(OCH2CF3)⁺ + CH3 + 2 e⁻", "ωB97M-V": 9.73, "PBE0-D3(BJ)": 9.68, "r²SCAN-D4": 9.54, "B2GP-PLYP-D3(BJ)": 9.68}, {"member": "e⁻ + InMe2(OCH2CF3) → InMe(OCH2CF3)⁺ + CH3 + 2 e⁻", "ωB97M-V": 9.29, "PBE0-D3(BJ)": 9.17, "r²SCAN-D4": 9.02, "B2GP-PLYP-D3(BJ)": 9.19}], "agreement": {"margin": 0.05, "all methods": {"on_each_member's_sign": {"agree": 4, "disagree": 0}, "on_each_pair's_order": {"agree": 6, "disagree": 0}}, "PBE0-D3(BJ) against ωB97M-V": {"on_each_member's_sign": {"agree": 4, "disagree": 0}, "on_each_pair's_order": {"agree": 6, "disagree": 0}, "mean_difference": -0.0425, "mean_absolute_difference_as_percent_of_the_mean_size": 0.5, "mean_absolute_difference_in_changes_between_members_as_percent_of_their_mean_size": 11.6}, "r²SCAN-D4 against ωB97M-V": {"on_each_member's_sign": {"agree": 4, "disagree": 0}, "on_each_pair's_order": {"agree": 6, "disagree": 0}, "mean_difference": -0.205, "mean_absolute_difference_as_percent_of_the_mean_size": 2.1, "mean_absolute_difference_in_changes_between_members_as_percent_of_their_mean_size": 10.2}, "B2GP-PLYP-D3(BJ) against ωB97M-V": {"on_each_member's_sign": {"agree": 4, "disagree": 0}, "on_each_pair's_order": {"agree": 6, "disagree": 0}, "mean_difference": -0.07, "mean_absolute_difference_as_percent_of_the_mean_size": 0.7, "mean_absolute_difference_in_changes_between_members_as_percent_of_their_mean_size": 4.9}, "CCSD(T) against ωB97M-V": {"on_each_member's_sign": {"agree": 2, "disagree": 0}, "on_each_pair's_order": {"agree": 1, "disagree": 0}, "mean_difference": 0.07, "mean_absolute_difference_as_percent_of_the_mean_size": 0.7, "mean_absolute_difference_in_changes_between_members_as_percent_of_their_mean_size": 2.2}}}, {"quantity": "the threshold at 0 K of dissociative attachment, with the electron on what remains, in eV", "methods_and_checks": ["A threshold is the least energy that an electron has to bring for the parts at rest, with no barrier or resonance calculated, and a negative one means that the step gives out energy. Single points in PySCF, in a triple-zeta basis with diffuse functions (quadruple zeta for CCSD(T)), on ωB97X-D3(BJ) structures, with a shared spin–orbit shift and, unless the value is vertical, zero-point energy. A member may never have been made. Each ion has the lowest form that any start reached. Other isomers weren't searched for, and may lie lower. Thresholds of attachment aren't checked against measurements."], "members": [{"member": "e⁻ + BMe2(OCH2CF3) → BMe(OCH2CF3)⁻ + CH3"}, {"member": "e⁻ + AlMe2(OCH2CF3) → AlMe(OCH2CF3)⁻ + CH3", "ωB97M-V": 2.14, "PBE0-D3(BJ)": 2.05, "r²SCAN-D4": 1.99, "B2GP-PLYP-D3(BJ)": 2.1, "CCSD(T)": 2.03}, {"member": "e⁻ + GaMe2(OCH2CF3) → GaMe(OCH2CF3)⁻ + CH3", "ωB97M-V": 1.37, "PBE0-D3(BJ)": 1.37, "r²SCAN-D4": 1.22, "B2GP-PLYP-D3(BJ)": 1.39}, {"member": "e⁻ + InMe2(OCH2CF3) → InMe(OCH2CF3)⁻ + CH3", "ωB97M-V": 0.64, "PBE0-D3(BJ)": 0.58, "r²SCAN-D4": 0.42, "B2GP-PLYP-D3(BJ)": 0.54}]}]}